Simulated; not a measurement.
{"formula": "PrVO4", "space_group": "I4_1/amd", "property": "refractive index and optical absorption", "method": {"name": "r²SCAN by independent particles, moved to HSE06's gap, without excitons, local fields, phonons or spin–orbit coupling", "program": "our DFT code"}, "notes": ["The 4f electrons of Pr are held in the core, so every transition from or to them is missing, and the real crystal can absorb light below these onsets.", "The onsets share the error of HSE06's gap. In our tests on 35 oxides of early transition metals to which it gave over 4 eV, HSE06's gap was always wider than the measured one, mostly an edge of absorption, by 1.0 eV on average.", "The remaining notes are on the crystal's structure and ground state.", "Pr is calculated as trivalent, with its 4f electrons held in the core, so their moment and levels are left out. Its PAW file is pslibrary's, regenerated with an added f projector that was set by agreement with VASP.", "The gap in r²SCAN is usually too narrow, but the 4f levels that are left out, above all Pr's and Tb's, can really lie inside a wide gap, and make the real one narrower still."], "caution": "The crystal's structure or ground state is in some doubt; see the notes after the results.", "values": {"refractive_index_at_long_wavelengths": 2.0, "electronic_permittivity": 4.0, "refractive_index_at_589_nm": 2.05, "refractive_index_at_589_nm_by_polarisation": {"across c": 1.99, "along c": 2.16}, "birefringence_at_long_wavelengths": 0.162, "birefringence_at_589_nm": 0.176, "abbe_number": 29, "onset_of_direct_absorption_at_1_per_μm_eV": 4.82, "onset_above_band_gap_eV": 0.29, "onset_of_direct_absorption_at_10_per_μm_eV": 5.24, "direct_absorption_at_589_nm_per_μm": 0, "efficiency_of_an_ideal_solar_cell_0.5_μm_thick_by_direct_absorption_percent": 0.0}, "structure": {"origin_choice": 2, "cell": {"a": 7.415, "c": 6.479}, "sites": [["Pr", "4a", 0, 0.75, 0.125], ["V", "4b", 0, 0.25, 0.375], ["O", "16h", 0, 0.0717, 0.2075]], "relaxed_in": "r²SCAN", "starting_structure": "a calculated one from the Materials Project"}, "ground_state": {"method": "r²SCAN", "program": "our DFT code", "energy_above_hull_meV_per_atom": 0, "magnetic_order_without_4f_moments": "none"}, "notes_on_the_results": {"notes": ["Every transition is moved up by 1.14 eV, which makes the least direct gap 4.53 eV, as in HSE06. That is also its band gap.", "The transition across r²SCAN's least direct gap, at Γ, is forbidden or nearly so: its Kane energy 2|p|²/m is under 0.01 eV. The first transition at that point whose mean Kane energy is 1 eV or more lies 0.36 eV higher.", "Some polarisation reaches 1 per μm at 4.80 eV, and at 4.89 eV all of them do, a spread of 0.09 eV. By axis, it is first reached at 4.80 eV across c and 4.89 eV along c.", "Up to 12 eV, the mean ε₂, smoothed, has 5 peaks, of which the lowest in energy and the most prominent are 5.6 at 5.7 eV, 6.3 at 8.1 eV, 5.9 at 8.9 eV and 5.3 at 10.0 eV.", "The remaining notes are on the crystal's structure and ground state.", "Learned potentials relaxed some other structures of this formula and put them higher, and DFT didn't calculate them, so one may still be lower."], "on_the_method": {"known_error": "We have no test with 4f electrons held in the core, and in our tests on 54 other crystals with direct gaps over 1.2 eV, it missed the refractive index measured below the gap by 3% on average."}}, "run_times": {"this_property": ["Our DFT code, HSE06 single point with band energies (12 atoms, 3×3×3 k-mesh, bands at 5 k-points): 43 s on 16 vCPUs (AMD EPYC).", "Our DFT code, r²SCAN single point with independent-particle optics, 2 runs (12 atoms, 5×5×5 k-mesh): 9 s (1 k-point for the optics, 40 empty bands) and 70 s (58 empty bands) on 4 vCPUs (AMD EPYC).", "Together these used 17 vCPU-minutes."]}}